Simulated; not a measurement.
{"series": "On the fivefold site of the (01-12) face of a trifluoride of corner-sharing octahedra, SOCl₂ hands one Cl to a metal atom, and leaves with one of the surface's halogen atoms", "what_changes": "the compound", "about": "These values are gathered from the members' own records, and the series may have further members that aren't given here. A pair of members is compared in the methods that have both. The methods disagree on it if two put it in opposite orders, each by more than any stated margin, and it's otherwise too close to tell if one is within that margin. Signs are counted likewise. A percentage is null where the mean size is within the margin. Agreement between methods doesn't show that they're right.", "quantities": [{"quantity": "the barrier from the lowest earlier minimum on the surface to the saddle, in eV", "methods_and_checks": ["A model of a step in thermal atomic layer etching. Materials and reagents are varied systematically, so this pair needn't be a known or workable etch. A star marks what is bound to the surface. Each gas is the one written molecule, though some would condense or form dimers, as those of Al and Ga do strongly. Plane-wave PAW DFT on slabs in the DFT code, with no zero-point terms. A learned potential proposed the structures, r²SCAN+rVV10 converged them, and any other method is a single point on those. This sort missed our check against the temperatures at which chlorosilanes begin to exchange Cl for F on fluoride powders, which tests only an order. Over 14 cases, the path's highest point over the free reagent in r²SCAN+rVV10 put 16 of 22 like pairs (73%) in the measured order, where the mark was 75% and chance gives 50%. No other reagent or sort of surface was tested. Si(CH₃)₄, which doesn't react, lay above SiCl₄ on 5 of the 5 fluorides that have both values, where the mark was 5 of 6. No single step's measured barrier was found. RPBE has no dispersion term, so can put a state that dispersion binds, as it does a large adsorbed molecule, far too high. The methods' agreement is therefore also counted without it. A search with twice the effort and another seed led DFT to a highest saddle or a product over 0.1 eV lower in 8 of 28 repeated cases (by up to 1.19 eV), and to another sort of outcome in 3. On bare oxides alone, it found a lower one in 4 of 7. "], "members": [{"member": "AlF₃", "note": "F* + SOCl₂ → Cl* + SOFCl. S goes to a terminal F that isn't bonded to that Al atom. In r²SCAN+rVV10 this path's own products lie 0.2 eV above the saddle. No path was converged up to one of its minima, so a higher saddle may lie there. In r²SCAN+rVV10 another proposed path, which wasn't followed, has a saddle 0.6 eV lower. Once the gas had left, the ligand moved to another atom. Its own record lists a doubt. It counts from the gas bound at another site.", "r²SCAN+rVV10": 1.58, "HSE06-D3(BJ)": 1.75, "rev-vdW-DF2": 1.44, "RPBE": 1.42}, {"member": "GaF₃", "note": "F* + SOCl₂ → Cl* + SOFCl. S goes to a terminal F that isn't bonded to that Ga atom. In r²SCAN+rVV10 this path's own products lie 0.3 eV above the saddle. Once the gas had left, the ligand moved to another atom. Its own record lists a doubt. It counts from the gas bound at another site.", "r²SCAN+rVV10": 0.9, "HSE06-D3(BJ)": 1.08, "rev-vdW-DF2": 0.79, "RPBE": 0.89, "ωB97M-V": 1.0}], "agreement": {"margin": 0.03, "all methods but RPBE": {"on_each_member's_sign": {"agree": 2, "disagree": 0}, "on_each_pair's_order": {"agree": 1, "disagree": 0}}, "all methods": {"on_each_member's_sign": {"agree": 2, "disagree": 0}, "on_each_pair's_order": {"agree": 1, "disagree": 0}}, "HSE06-D3(BJ) against r²SCAN+rVV10": {"on_each_member's_sign": {"agree": 2, "disagree": 0}, "on_each_pair's_order": {"agree": 1, "disagree": 0}, "mean_difference": 0.175, "mean_absolute_difference_as_percent_of_the_mean_size": 14.1, "mean_absolute_difference_in_changes_between_members_as_percent_of_their_mean_size": 1.5}, "rev-vdW-DF2 against r²SCAN+rVV10": {"on_each_member's_sign": {"agree": 2, "disagree": 0}, "on_each_pair's_order": {"agree": 1, "disagree": 0}, "mean_difference": -0.125, "mean_absolute_difference_as_percent_of_the_mean_size": 10.1, "mean_absolute_difference_in_changes_between_members_as_percent_of_their_mean_size": 4.4}, "RPBE against r²SCAN+rVV10": {"on_each_member's_sign": {"agree": 2, "disagree": 0}, "on_each_pair's_order": {"agree": 1, "disagree": 0}, "mean_difference": -0.085, "mean_absolute_difference_as_percent_of_the_mean_size": 6.9, "mean_absolute_difference_in_changes_between_members_as_percent_of_their_mean_size": 22.1}}}, {"quantity": "the largest rise on the whole way from the reactants to the products, any desorption included, in eV", "methods_and_checks": ["A model of a step in thermal atomic layer etching. Materials and reagents are varied systematically, so this pair needn't be a known or workable etch. A star marks what is bound to the surface. Each gas is the one written molecule, though some would condense or form dimers, as those of Al and Ga do strongly. Plane-wave PAW DFT on slabs in the DFT code, with no zero-point terms. A learned potential proposed the structures, r²SCAN+rVV10 converged them, and any other method is a single point on those. This sort missed our check against the temperatures at which chlorosilanes begin to exchange Cl for F on fluoride powders, which tests only an order. Over 14 cases, the path's highest point over the free reagent in r²SCAN+rVV10 put 16 of 22 like pairs (73%) in the measured order, where the mark was 75% and chance gives 50%. No other reagent or sort of surface was tested. Si(CH₃)₄, which doesn't react, lay above SiCl₄ on 5 of the 5 fluorides that have both values, where the mark was 5 of 6. No single step's measured barrier was found. RPBE has no dispersion term, so can put a state that dispersion binds, as it does a large adsorbed molecule, far too high. The methods' agreement is therefore also counted without it. A search with twice the effort and another seed led DFT to a highest saddle or a product over 0.1 eV lower in 8 of 28 repeated cases (by up to 1.19 eV), and to another sort of outcome in 3. On bare oxides alone, it found a lower one in 4 of 7. "], "members": [{"member": "AlF₃", "note": "F* + SOCl₂ → Cl* + SOFCl. S goes to a terminal F that isn't bonded to that Al atom. In r²SCAN+rVV10 this path's own products lie 0.2 eV above the saddle. No path was converged up to one of its minima, so a higher saddle may lie there. In r²SCAN+rVV10 another proposed path, which wasn't followed, has a saddle 0.6 eV lower. Once the gas had left, the ligand moved to another atom. Its own record lists a doubt. It counts from the gas bound at another site.", "r²SCAN+rVV10": 1.81, "HSE06-D3(BJ)": 1.75, "rev-vdW-DF2": 1.61, "RPBE": 1.42}, {"member": "GaF₃", "note": "F* + SOCl₂ → Cl* + SOFCl. S goes to a terminal F that isn't bonded to that Ga atom. In r²SCAN+rVV10 this path's own products lie 0.3 eV above the saddle. Once the gas had left, the ligand moved to another atom. In r²SCAN+rVV10 it is the leaving molecule's desorption (with any later settling of the surface), after the exchange, from the most strongly bound state that a separate search found, into which no path was calculated. Along the path alone it's 1.16 eV. Its own record lists a doubt.", "r²SCAN+rVV10": 1.34, "HSE06-D3(BJ)": 1.19, "rev-vdW-DF2": 1.01, "RPBE": 0.89, "ωB97M-V": 1.36}], "agreement": {"margin": 0.03, "all methods but RPBE": {"on_each_member's_sign": {"agree": 2, "disagree": 0}, "on_each_pair's_order": {"agree": 1, "disagree": 0}}, "all methods": {"on_each_member's_sign": {"agree": 2, "disagree": 0}, "on_each_pair's_order": {"agree": 1, "disagree": 0}}, "HSE06-D3(BJ) against r²SCAN+rVV10": {"on_each_member's_sign": {"agree": 2, "disagree": 0}, "on_each_pair's_order": {"agree": 1, "disagree": 0}, "mean_difference": -0.105, "mean_absolute_difference_as_percent_of_the_mean_size": 6.7, "mean_absolute_difference_in_changes_between_members_as_percent_of_their_mean_size": 19.1}, "rev-vdW-DF2 against r²SCAN+rVV10": {"on_each_member's_sign": {"agree": 2, "disagree": 0}, "on_each_pair's_order": {"agree": 1, "disagree": 0}, "mean_difference": -0.265, "mean_absolute_difference_as_percent_of_the_mean_size": 16.8, "mean_absolute_difference_in_changes_between_members_as_percent_of_their_mean_size": 27.7}, "RPBE against r²SCAN+rVV10": {"on_each_member's_sign": {"agree": 2, "disagree": 0}, "on_each_pair's_order": {"agree": 1, "disagree": 0}, "mean_difference": -0.42, "mean_absolute_difference_as_percent_of_the_mean_size": 26.7, "mean_absolute_difference_in_changes_between_members_as_percent_of_their_mean_size": 12.8}}}, {"quantity": "the saddle's energy from the gas, in eV", "methods_and_checks": ["A model of a step in thermal atomic layer etching. Materials and reagents are varied systematically, so this pair needn't be a known or workable etch. A star marks what is bound to the surface. Each gas is the one written molecule, though some would condense or form dimers, as those of Al and Ga do strongly. Plane-wave PAW DFT on slabs in the DFT code, with no zero-point terms. A learned potential proposed the structures, r²SCAN+rVV10 converged them, and any other method is a single point on those. This sort missed our check against the temperatures at which chlorosilanes begin to exchange Cl for F on fluoride powders, which tests only an order. Over 14 cases, the path's highest point over the free reagent in r²SCAN+rVV10 put 16 of 22 like pairs (73%) in the measured order, where the mark was 75% and chance gives 50%. No other reagent or sort of surface was tested. Si(CH₃)₄, which doesn't react, lay above SiCl₄ on 5 of the 5 fluorides that have both values, where the mark was 5 of 6. No single step's measured barrier was found. RPBE has no dispersion term, so can put a state that dispersion binds, as it does a large adsorbed molecule, far too high. The methods' agreement is therefore also counted without it. A search with twice the effort and another seed led DFT to a highest saddle or a product over 0.1 eV lower in 8 of 28 repeated cases (by up to 1.19 eV), and to another sort of outcome in 3. On bare oxides alone, it found a lower one in 4 of 7. "], "members": [{"member": "AlF₃", "note": "F* + SOCl₂ → Cl* + SOFCl. S goes to a terminal F that isn't bonded to that Al atom. In r²SCAN+rVV10 this path's own products lie 0.2 eV above the saddle. No path was converged up to one of its minima, so a higher saddle may lie there. In r²SCAN+rVV10 another proposed path, which wasn't followed, has a saddle 0.6 eV lower. Once the gas had left, the ligand moved to another atom. Its own record lists a doubt.", "r²SCAN+rVV10": 0.07, "HSE06-D3(BJ)": 0.29, "rev-vdW-DF2": 0.19, "RPBE": 1.05}, {"member": "GaF₃", "note": "F* + SOCl₂ → Cl* + SOFCl. S goes to a terminal F that isn't bonded to that Ga atom. In r²SCAN+rVV10 this path's own products lie 0.3 eV above the saddle. Once the gas had left, the ligand moved to another atom. Its own record lists a doubt.", "r²SCAN+rVV10": -0.52, "HSE06-D3(BJ)": -0.23, "rev-vdW-DF2": -0.31, "RPBE": 0.75, "ωB97M-V": -0.49}], "agreement": {"margin": 0.03, "all methods but RPBE": {"on_each_member's_sign": {"agree": 2, "disagree": 0}, "on_each_pair's_order": {"agree": 1, "disagree": 0}}, "all methods": {"on_each_member's_sign": {"agree": 1, "disagree": 1}, "on_each_pair's_order": {"agree": 1, "disagree": 0}}, "HSE06-D3(BJ) against r²SCAN+rVV10": {"on_each_member's_sign": {"agree": 2, "disagree": 0}, "on_each_pair's_order": {"agree": 1, "disagree": 0}, "mean_difference": 0.255, "mean_absolute_difference_as_percent_of_the_mean_size": 86.4, "mean_absolute_difference_in_changes_between_members_as_percent_of_their_mean_size": 11.9}, "rev-vdW-DF2 against r²SCAN+rVV10": {"on_each_member's_sign": {"agree": 2, "disagree": 0}, "on_each_pair's_order": {"agree": 1, "disagree": 0}, "mean_difference": 0.165, "mean_absolute_difference_as_percent_of_the_mean_size": 55.9, "mean_absolute_difference_in_changes_between_members_as_percent_of_their_mean_size": 15.3}, "RPBE against r²SCAN+rVV10": {"on_each_member's_sign": {"agree": 1, "disagree": 1}, "on_each_pair's_order": {"agree": 1, "disagree": 0}, "mean_difference": 1.12, "mean_absolute_difference_as_percent_of_the_mean_size": 381.4, "mean_absolute_difference_in_changes_between_members_as_percent_of_their_mean_size": 49.2}}}, {"quantity": "the adsorption energy, in eV", "methods_and_checks": ["A model of a step in thermal atomic layer etching. Materials and reagents are varied systematically, so this pair needn't be a known or workable etch. A star marks what is bound to the surface. Each gas is the one written molecule, though some would condense or form dimers, as those of Al and Ga do strongly. Plane-wave PAW DFT on slabs in the DFT code, with no zero-point terms. A learned potential proposed the structures, r²SCAN+rVV10 converged them, and any other method is a single point on those. This sort missed our check against the temperatures at which chlorosilanes begin to exchange Cl for F on fluoride powders, which tests only an order. Over 14 cases, the path's highest point over the free reagent in r²SCAN+rVV10 put 16 of 22 like pairs (73%) in the measured order, where the mark was 75% and chance gives 50%. No other reagent or sort of surface was tested. Si(CH₃)₄, which doesn't react, lay above SiCl₄ on 5 of the 5 fluorides that have both values, where the mark was 5 of 6. No single step's measured barrier was found. RPBE has no dispersion term, so can put a state that dispersion binds, as it does a large adsorbed molecule, far too high. The methods' agreement is therefore also counted without it. A search with twice the effort and another seed led DFT to a highest saddle or a product over 0.1 eV lower in 8 of 28 repeated cases (by up to 1.19 eV), and to another sort of outcome in 3. On bare oxides alone, it found a lower one in 4 of 7. "], "members": [{"member": "AlF₃", "note": "F* + SOCl₂ → Cl* + SOFCl. Once the gas had left, the ligand moved to another atom. Its own record lists a doubt.", "r²SCAN+rVV10": -1.51, "HSE06-D3(BJ)": -1.46, "rev-vdW-DF2": -1.25, "RPBE": -0.37}, {"member": "GaF₃", "note": "F* + SOCl₂ → Cl* + SOFCl. Once the gas had left, the ligand moved to another atom. Its own record lists a doubt.", "r²SCAN+rVV10": -1.42, "HSE06-D3(BJ)": -1.31, "rev-vdW-DF2": -1.1, "RPBE": -0.14, "ωB97M-V": -1.49}], "agreement": {"margin": 0.03, "all methods but RPBE": {"on_each_member's_sign": {"agree": 2, "disagree": 0}, "on_each_pair's_order": {"agree": 1, "disagree": 0}}, "all methods": {"on_each_member's_sign": {"agree": 2, "disagree": 0}, "on_each_pair's_order": {"agree": 1, "disagree": 0}}, "HSE06-D3(BJ) against r²SCAN+rVV10": {"on_each_member's_sign": {"agree": 2, "disagree": 0}, "on_each_pair's_order": {"agree": 1, "disagree": 0}, "mean_difference": 0.08, "mean_absolute_difference_as_percent_of_the_mean_size": 5.5, "mean_absolute_difference_in_changes_between_members_as_percent_of_their_mean_size": 66.7}, "rev-vdW-DF2 against r²SCAN+rVV10": {"on_each_member's_sign": {"agree": 2, "disagree": 0}, "on_each_pair's_order": {"agree": 1, "disagree": 0}, "mean_difference": 0.29, "mean_absolute_difference_as_percent_of_the_mean_size": 19.8, "mean_absolute_difference_in_changes_between_members_as_percent_of_their_mean_size": 66.7}, "RPBE against r²SCAN+rVV10": {"on_each_member's_sign": {"agree": 2, "disagree": 0}, "on_each_pair's_order": {"agree": 1, "disagree": 0}, "mean_difference": 1.21, "mean_absolute_difference_as_percent_of_the_mean_size": 82.6, "mean_absolute_difference_in_changes_between_members_as_percent_of_their_mean_size": 155.6}}}, {"quantity": "the reaction energy, in eV", "methods_and_checks": ["A model of a step in thermal atomic layer etching. Materials and reagents are varied systematically, so this pair needn't be a known or workable etch. A star marks what is bound to the surface. Each gas is the one written molecule, though some would condense or form dimers, as those of Al and Ga do strongly. Plane-wave PAW DFT on slabs in the DFT code, with no zero-point terms. A learned potential proposed the structures, r²SCAN+rVV10 converged them, and any other method is a single point on those. This sort missed our check against the temperatures at which chlorosilanes begin to exchange Cl for F on fluoride powders, which tests only an order. Over 14 cases, the path's highest point over the free reagent in r²SCAN+rVV10 put 16 of 22 like pairs (73%) in the measured order, where the mark was 75% and chance gives 50%. No other reagent or sort of surface was tested. Si(CH₃)₄, which doesn't react, lay above SiCl₄ on 5 of the 5 fluorides that have both values, where the mark was 5 of 6. No single step's measured barrier was found. RPBE has no dispersion term, so can put a state that dispersion binds, as it does a large adsorbed molecule, far too high. The methods' agreement is therefore also counted without it. A search with twice the effort and another seed led DFT to a highest saddle or a product over 0.1 eV lower in 8 of 28 repeated cases (by up to 1.19 eV), and to another sort of outcome in 3. On bare oxides alone, it found a lower one in 4 of 7. "], "members": [{"member": "AlF₃", "note": "F* + SOCl₂ → Cl* + SOFCl. Once the gas had left, the ligand moved to another atom. A first search with the ligand held on the reacting atom put it 0.6 eV higher in r²SCAN+rVV10. Its own record lists a doubt.", "r²SCAN+rVV10": 0.3, "HSE06-D3(BJ)": 0.23, "rev-vdW-DF2": 0.36, "RPBE": 0.43}, {"member": "GaF₃", "note": "F* + SOCl₂ → Cl* + SOFCl. Once the gas had left, the ligand moved to another atom. A first search with the ligand held on the reacting atom put it 0.2 eV higher in r²SCAN+rVV10. Its own record lists a doubt.", "r²SCAN+rVV10": -0.26, "HSE06-D3(BJ)": -0.33, "rev-vdW-DF2": -0.22, "RPBE": -0.11, "ωB97M-V": -0.42}], "agreement": {"margin": 0.03, "all methods but RPBE": {"on_each_member's_sign": {"agree": 2, "disagree": 0}, "on_each_pair's_order": {"agree": 1, "disagree": 0}}, "all methods": {"on_each_member's_sign": {"agree": 2, "disagree": 0}, "on_each_pair's_order": {"agree": 1, "disagree": 0}}, "HSE06-D3(BJ) against r²SCAN+rVV10": {"on_each_member's_sign": {"agree": 2, "disagree": 0}, "on_each_pair's_order": {"agree": 1, "disagree": 0}, "mean_difference": -0.07, "mean_absolute_difference_as_percent_of_the_mean_size": 25.0, "mean_absolute_difference_in_changes_between_members_as_percent_of_their_mean_size": 0.0}, "rev-vdW-DF2 against r²SCAN+rVV10": {"on_each_member's_sign": {"agree": 2, "disagree": 0}, "on_each_pair's_order": {"agree": 1, "disagree": 0}, "mean_difference": 0.05, "mean_absolute_difference_as_percent_of_the_mean_size": 17.9, "mean_absolute_difference_in_changes_between_members_as_percent_of_their_mean_size": 3.6}, "RPBE against r²SCAN+rVV10": {"on_each_member's_sign": {"agree": 2, "disagree": 0}, "on_each_pair's_order": {"agree": 1, "disagree": 0}, "mean_difference": 0.14, "mean_absolute_difference_as_percent_of_the_mean_size": 50.0, "mean_absolute_difference_in_changes_between_members_as_percent_of_their_mean_size": 3.6}}}]}